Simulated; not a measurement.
{"reaction": "Ta(iBu)F4 → TaF4 + iBu", "what": "Loss of iBu from tetrafluoro(isobutyl)tantalum as a radical, in the gas", "ligands": {"iBu": "isobutyl"}, "about": "Each species is calculated as one uncharged molecule in vacuum, in its lowest form found, whatever its form in a real solid, liquid or vapour. Molecules are chosen to fill series, and some have never been made.", "series": ["Loss of X from TaF4X as a radical, in the gas"], "method": {"program": "The DFT code, in Gaussian basis sets, with all electrons and scalar relativity (X2C).", "structures": "Shapes, conformers and spins were searched with the learned potential OrbMol-v2. The lowest few of each spin were then relaxed in PBE0-D3(BJ), which also gave the harmonic vibrations. That used x2c-TZVPPall on C and H, and the energies' basis on other atoms.", "energies": "Single points on those structures, each with a search for lower electronic states, in x2c-TZVPPall (quadruple zeta from K on) with added diffuse functions, and with no counterpoise correction. Open shells are unrestricted, and so is a singlet where that lowers it. Each species has the spin that is lowest in ωB97M-V, which is the main method. ωB97M(2) is a double hybrid. Its second-order term can fail badly for a partly filled d shell, above all in the first row.", "CCSD(T)": "On restricted Hartree–Fock orbitals, in x2c-TZVPPall, plus MP2's change on going to x2c-QZVPPall with added diffuse functions. Hf to Hg instead have cc-pwCVTZ-PP and cc-pwCVQZ-PP, with core potentials. The valence is correlated, with any shells just under it, and the rest is frozen. It isn't extrapolated to a complete basis.", "thermal_terms": "An ideal gas at 1 bar, of rigid rotors with PBE0-D3(BJ)'s unscaled harmonic vibrations. The entropy of modes under about 100 cm⁻¹ is damped by Grimme's formula. Only one conformer counts, so entropies and free energies of floppy molecules are rough. All the methods share these terms, and the spin–orbit shift.", "charges_and_bond_orders": "Intrinsic charges and spin populations come from the DFT code's own form of intrinsic atomic orbitals, and bond orders are Wiberg–Mayer indices in similar orbitals.", "spin_orbit_coupling": "Its shift is that of self-consistent two-component PBE0, in a triple-zeta basis with spin–orbit core potentials on heavy atoms. A light degenerate radical has its first-order lowering instead, and a free F, Cl or Br atom has its hydride's shift plus that lowering (an atom's from the DFT code's built-in PBE atom)."}, "check_against_measurements": "On 30 measured transition metals' bond enthalpies (nearly all to F, Cl or methyl, and none of them to Zr or Hf), ωB97M-V is off by a mean of 18 kJ/mol (4.8%), and passes the marks that were set beforehand. Its changes between like molecules are 23% off, and 47 of the 49 clear ones have the right sign. The other methods' mean errors are PBE0-D3(BJ) 3.7%, r²SCAN-D4 6.2%, ωB97M(2) 5.3%, CCSD(T) 3.8% on 25. CCSD(T)'s leaves out 1 case with a free Cu atom or opposed spins, withheld by a rule made after this check showed that such values can be far off.", "check_of_the_search": "Of 139 random reactions that were searched again, with 2.5 times the effort and other random starts, 0 of 263 species and 2 of 32 saddles came out over 4 kJ/mol lower. The largest fall in a barrier was 41 kJ/mol (13%). The reaction enthalpies moved by a mean of 0.1 kJ/mol (0.04%). That leaves out 1 whose repeat hadn't ended.", "products_less_reactants": {"enthalpy_at_298_K_kJ_per_mol": {"ωB97M-V": 278.7, "PBE0-D3(BJ)": 271.7, "r²SCAN-D4": 265.6, "ωB97M(2)": 287.9, "CCSD(T)": 284.2}, "agreement": "The 5 values agree on its sign. They span 22 kJ/mol, or 8% of ωB97M-V's.", "its_parts_kJ_per_mol": {"ωB97M-V electronic energy": 290.1, "spin–orbit shift": -0.6, "PBE0-D3(BJ) zero-point energy": -12.9, "heating to 298 K": 2.1}, "PBE0-D3(BJ)_entropy_at_298_K_J_per_mol_K": 187, "ωB97M-V_Gibbs_energy_at_1_bar_kJ_per_mol": {"298 K": 223, "500 K": 183, "700 K": 143}, "D3(BJ)_dispersion's_part_of_PBE0's_value_kJ_per_mol": 13.7}, "the_broken_bond_in_PBE0-D3(BJ)": {"ligand": "iBu", "distances_Å": {"Ta–C": 2.122}, "bond_order": 0.94, "relaxed_force_constant_N_per_m": 226, "ligand's_intrinsic_charge_e": -0.22, "ligand's_Bader_charge_e": -0.32, "electronic_energy_to_part_the_unrelaxed_fragments_kJ_per_mol": 359, "their_relaxation_afterwards_kJ_per_mol": {"the rest": -42, "the ligand": -33}}, "ceilings_on_the_rate": {"method": "A rough ceiling, as no path was searched: the equilibrium constant, times the rate at which the two products would rejoin if every collision of hard spheres 5 Å across did so, and at most kT/h. A barrier to rejoining, a change of spin or the need to line up makes the real rate lower, perhaps by powers of ten. It's the forward rate alone, in the high-pressure limit, so a small molecule at a reactor's pressure can be far slower, and a surface far faster. The rates aren't checked against measurements, and an error of 10 kJ/mol changes one 8-fold at 300 °C. The methods share their entropies, whose error can be tenfold too, and isn't in the spread.", "200 °C": {"log10_of_the_rate_per_s": {"ωB97M-V": -11.0, "PBE0-D3(BJ)": -10.3, "r²SCAN-D4": -9.6, "ωB97M(2)": -12.1, "CCSD(T)": -11.7}, "spread_across_methods_in_powers_of_ten": 2.5, "in_ωB97M-V": {"set_by": "the products' parting", "ΔH_kJ_per_mol": 278, "log10_of_the_prefactor_of_exp(−ΔH/RT)_per_s": 19.6}}, "300 °C": {"log10_of_the_rate_per_s": {"ωB97M-V": -5.6, "PBE0-D3(BJ)": -5.0, "r²SCAN-D4": -4.4, "ωB97M(2)": -6.5, "CCSD(T)": -6.1}, "spread_across_methods_in_powers_of_ten": 2.0, "in_ωB97M-V": {"set_by": "the products' parting", "ΔH_kJ_per_mol": 277, "log10_of_the_prefactor_of_exp(−ΔH/RT)_per_s": 19.6}}, "400 °C": {"log10_of_the_rate_per_s": {"ωB97M-V": -1.8, "PBE0-D3(BJ)": -1.3, "r²SCAN-D4": -0.8, "ωB97M(2)": -2.6, "CCSD(T)": -2.3}, "spread_across_methods_in_powers_of_ten": 1.7, "in_ωB97M-V": {"set_by": "the products' parting", "ΔH_kJ_per_mol": 276, "log10_of_the_prefactor_of_exp(−ΔH/RT)_per_s": 19.5}}}, "species": [{"species": "Ta(iBu)F4", "name": "tetrafluoro(isobutyl)tantalum", "formula": "C4H9F4Ta", "spin": "singlet", "starts_relaxed": {"by the learned potential": 32, "by DFT, until clearly higher": 3}, "in_PBE0-D3(BJ)": {"bonds_to_the_centre": [{"ligand": "iBu", "count": 1, "distances_Å": {"Ta–C": 2.122}, "bond_order": 0.94, "relaxed_force_constant_N_per_m": 226, "ligand's_intrinsic_charge_e": -0.22}, {"ligand": "F", "count": 2, "distances_Å": {"Ta–F": 1.851}, "bond_order": 0.85, "relaxed_force_constant_N_per_m": 469, "ligand's_intrinsic_charge_e": -0.45}, {"ligand": "F", "count": 2, "distances_Å": {"Ta–F": 1.878}, "bond_order": 0.8, "relaxed_force_constant_N_per_m": 434, "ligand's_intrinsic_charge_e": -0.48}], "angles_degrees": {"C–Ta–F": [89, 91, 113, 115], "F–Ta–F": [89, 90, 91, 132, 179]}, "centre's_charge_e": {"intrinsic": 2.08, "Bader": 3.01}, "dipole_moment_D": 2.26, "highest_filled_level_eV": -8.75, "orbital_gap_eV": 6.59, "zero_point_energy_kJ_per_mol": 340.8, "entropy_at_298_K_J_per_mol_K": 467, "strongest_harmonic_infrared_bands_[cm⁻¹,km/mol]": [[646, 122], [655, 125], [704, 166], [717, 57], [3123, 57]], "atoms_Å": "Ta 0.000 0.000 0.000; C -2.318 1.978 -1.904; C -2.136 2.304 -0.428; C -3.383 2.976 0.133; C -1.808 1.046 0.375; H -1.412 1.559 -2.347; H -3.128 1.255 -2.043; H -2.573 2.874 -2.471; H -1.298 3.000 -0.333; H -4.249 2.312 0.056; H -3.256 3.239 1.185; H -3.613 3.891 -0.418; H -1.730 1.273 1.450; H -2.616 0.308 0.286; F 0.122 -0.786 -1.672; F 0.791 1.569 -0.662; F 1.173 0.040 1.434; F -0.781 -1.557 0.700"}}, {"species": "TaF4", "name": "tantalum tetrafluoride", "formula": "F4Ta", "spin": "doublet", "⟨S²⟩_in_ωB97M-V": 0.751, "starts_relaxed": {"by the learned potential": 16, "by DFT, until clearly higher": 5}, "in_PBE0-D3(BJ)": {"bonds_to_the_centre": [{"ligand": "F", "count": 4, "distances_Å": {"Ta–F": 1.857}, "bond_order": 0.85, "relaxed_force_constant_N_per_m": 473, "ligand's_intrinsic_charge_e": -0.47}], "angles_degrees": {"F–Ta–F": [97, 140]}, "centre's_charge_e": {"intrinsic": 1.87, "Bader": 2.7}, "centre's_intrinsic_spin_population": 0.96, "dipole_moment_D": 0.0, "highest_filled_level_eV": -6.6, "orbital_gap_eV": 3.92, "zero_point_energy_kJ_per_mol": 21.7, "entropy_at_298_K_J_per_mol_K": 340, "strongest_harmonic_infrared_bands_[cm⁻¹,km/mol]": [[161, 44], [672, 56], [682, 401]], "atoms_Å": "Ta 0.000 0.000 0.000; F 0.083 1.720 -0.693; F -1.391 0.309 1.191; F 1.829 -0.321 0.011; F -0.521 -1.708 -0.510"}}, {"species": "iBu", "name": "isobutyl radical", "formula": "C4H9", "smiles": "[CH2]C(C)C", "spin": "doublet", "⟨S²⟩_in_ωB97M-V": 0.753}], "run_times": ["search over shapes, conformers and spins, with the learned potential OrbMol-v2, 3 runs (5 to 18 atoms): 16 to 97 s each on 4 vCPUs (AMD EPYC, Intel Xeon).", "PBE0-D3(BJ) relaxations and vibrations, in the DFT code (18 atoms): 1,032 s on 8 vCPUs (AMD EPYC).", "single points in four functionals, with PBE0's charges and bond orders, in the DFT code (18 atoms): 221 s on 8 vCPUs (AMD EPYC).", "PBE0-D3(BJ) relaxations and vibrations, in the DFT code, 2 runs (5 to 13 atoms): 43 to 732 s each on 4 vCPUs (AMD EPYC).", "single points in four functionals, with PBE0's charges and bond orders, in the DFT code, 2 runs (5 to 13 atoms): 35 to 60 s each on 4 vCPUs (AMD EPYC).", "PBE0 single points without and with spin–orbit coupling, in the DFT code (18 atoms): 22 s on 8 vCPUs (AMD EPYC).", "CCSD(T) in a triple-zeta basis, and MP2 in a quadruple-zeta one, in the DFT code (18 atoms): 505 s on 32 vCPUs (AMD EPYC).", "PBE0 single points without and with spin–orbit coupling, in the DFT code, 2 runs (5 to 13 atoms): 18 to 27 s each on 4 vCPUs (AMD EPYC).", "CCSD(T) in a triple-zeta basis, and MP2 in a quadruple-zeta one, in the DFT code, 2 runs (5 to 13 atoms): 80 to 168 s each on 8 vCPUs (AMD EPYC).", "PBE0-D3(BJ) single points of the two unrelaxed fragments, in the DFT code (5 atoms): 14 s on 8 vCPUs (AMD EPYC)."]}